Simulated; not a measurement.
{"formula": "Cs2UO2Cl4", "space_group": "C2/m", "property": "effective masses", "method": {"name": "r²SCAN+rVV10 without spin–orbit coupling or phonons, as the bare bands' conductivity masses, averaged over each edge's carriers at 300 K", "program": "The DFT code and BoltzTraP2 26.3.1"}, "notes": ["A carrier's mass is the harmonic mean over directions.", "The distance to the next band is the least at one k-point, among the states within 0.1 eV of the edge.", "A density-of-states mass gives the effective density of states at 300 K, and can lie under the conductivity mass where a band isn't parabolic.", "Values are capped at 50 mₑ. A heavier mass is only rough, and the interpolation's noise can make it far too light.", "In reality an actinide's 5f bands are much changed by spin–orbit coupling and by correlation, which are left out, so the figures for any edge that is made of them are only a rough guide.", "Coordinates of k are in the reciprocal axes of the conventional cell.", "The remaining notes are on the crystal's structure and ground state.", "Where empty 5f levels set the gap, that in r²SCAN+rVV10 can be far narrower than a hybrid functional's, and we haven't tested it against measurement.", "With spin–orbit coupling a gap in r²SCAN+rVV10 is usually too narrow, so it needn't be nearer the real one than the gap without."], "caution": "Some of these results are doubtful; see the notes after them.", "structure": {"cell": {"a": 11.818, "b": 7.581, "c": 5.805, "beta": 101.41}, "sites": [["Cs", "4i", 0.3331, 0, 0.6756], ["U", "2a", 0, 0, 0], ["O", "4i", 0.1206, 0, 0.2394], ["Cl", "8j", 0.1009, 0.2543, 0.7945]], "relaxed_in": "r²SCAN+rVV10", "starting_structure": "a measured one from the Crystallography Open Database"}, "values": {"electron_mass_mₑ": "over 50", "electron_masses_by_direction_mₑ": {"along c": "over 50", "along b": "over 50", "normal to the bc plane": "over 50"}, "electron_density_of_states_mass_mₑ": 38, "effective_density_of_conduction_states_at_300_K_per_cm3": 5.9e+21, "conduction_bottom_at": "zone-boundary point k = (0, 0, 0.5)", "distance_to_the_next_conduction_band_eV": 0.13, "hole_mass_mₑ": 7.6, "hole_masses_by_direction_mₑ": {"at 28° from the normal to the ab plane": 3.9, "at 5° from [10−1]": 9.7, "along b": 30}, "hole_density_of_states_mass_mₑ": 9.7, "effective_density_of_valence_states_at_300_K_per_cm3": 7.5e+20, "valence_top_at": "Γ", "distance_to_the_next_valence_band_eV": 0.02}, "ground_state": {"method": "r²SCAN+rVV10", "program": "dft", "energy_above_hull_meV_per_atom": 0, "magnetic_order": "none"}, "notes_on_the_results": {"notes": ["Electrons, whose edge lies at the zone-boundary point k = (0, 0, 0.5): 320 mₑ along c, 1800 along b and 15000 normal to the bc plane, with a harmonic mean of 800. Their density-of-states mass, with all bands and valleys, is 38.3 mₑ. At the edge's own wavevector, the next band lies 0.20 eV higher. Among the states within 0.1 eV of the edge, that vertical distance falls to about 0.13 eV.", "HSE06 puts the conduction bottom at zone-boundary point k = (0.5, 0.5, 0), so the electrons' masses may differ from these.", "HSE06 puts the valence top at zone-boundary point k = (1, 0, 0), so the holes' masses may differ from these.", "With spin–orbit coupling the valence top is at a point near k = (0, 0.33, 0), so the holes' masses may differ from these."], "on_the_method": {"known_error": "We have no test on bands as narrow as its electrons' and holes', whose masses depend strongly on the functional, and whose real carriers often hop as small polarons."}}, "run_times": {"this_property": ["r²SCAN+rVV10 single point with band energies, 5 runs (9 atoms, 36 k-points): from 8 s (bands at 67 k-points) to 22 s (bands at 320 k-points) on 16 vCPUs (AMD EPYC), summing to 69 s.", "r²SCAN+rVV10 single point with band energies (9 atoms, 36 k-points, bands at 1 k-point): 13 s on 4 vCPUs (AMD EPYC).", "BoltzTraP2, band interpolation and Boltzmann transport (9 atoms, 8 bands, 424 irreducible k-points): 6 s on 4 vCPUs (AMD EPYC).", "Together these used 20 vCPU-minutes."]}}